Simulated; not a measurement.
{"formula": "LaY2SnC", "space_group": "P4/mmm", "property": "electric field gradients and quadrupole couplings", "method": {"name": "r²SCAN", "program": "dft", "known_error": "In our tests on 74 crystals, 83 quadrupole couplings of various elements lay typically 10% from the measured ones, and within 25% four times in five, though small ones can be far off."}, "notes": ["The gradients are for atoms at rest. Vzz is the tensor's principal value of largest size. A coupling is the size of eQVzz/h, for the isotope's tabulated quadrupole moment Q (Stone, IAEA, INDC(NDS)-0833, 2021).", "Spin–orbit coupling is left out, which can move the gradients at and beside Sn. In our tests it moved some heavy elements' by next to nothing, and Bi's in Bi₂Se₃ by over half."], "caution": "Some of these results are doubtful; see the notes after them.", "structure": {"cell": {"a": 4.934, "c": 5.178}, "sites": [["La", "1a", 0, 0, 0], ["Y", "2e", 0, 0.5, 0.5], ["Sn", "1c", 0.5, 0.5, 0], ["C", "1b", 0, 0, 0.5]], "relaxed_in": "r²SCAN", "starting_structure": "a calculated one from the Alexandria database"}, "values": {"sites": {"La": {"Vzz_1e21_V_per_m2": -32.7, "asymmetry": 0.0, "Vzz_axis": "along c (towards a neighbouring C)", "isotope": "139La", "quadrupole_coupling_size_MHz": 163, "highest_NQR_line_MHz": 34.9}, "Y": {"Vzz_1e21_V_per_m2": -24.8, "asymmetry": 0.02}, "Sn": {"Vzz_1e21_V_per_m2": 7.13, "asymmetry": 0.0}, "C": {"Vzz_1e21_V_per_m2": -0.42, "asymmetry": 0.0}}}, "ground_state": {"method": "r²SCAN", "program": "dft", "energy_above_hull_meV_per_atom": 43, "magnetic_order": "none"}, "notes_on_the_results": {"notes": ["At Y, Sn and C, a coarser mesh of k-points may change the gradient by up to a quarter, or by 0.04 × 10²¹ V/m² where it is small."]}, "run_times": {"this_property": ["r²SCAN single point with electric field gradients, 2 runs (5 atoms): 17 s (1,452 k-points) and 27 s (3,136 k-points) on 4 vCPUs (AMD EPYC)."]}}